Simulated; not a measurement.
{"formula": "Al3AsSe3", "space_group": "Cm", "property": "large polarons", "method": {"name": "r²SCAN+rVV10, by Fröhlich's model and Feynman's solution of it, from the band masses, the Born charges and the vibrations at Γ, with the response to a field in r²SCAN", "program": "dft", "known_error": "In our tests on six simple semiconductors and halides, the electrons' coupling lay within 20% of the value that follows from measurements in five (listed by Devreese, arXiv:cond-mat/0004497) and was half of it in CuCl (whose measured phonon we took from memory), and holes, edges of d or f bands and compounds of Pb, Bi or Po weren't tested."}, "notes": ["Spin–orbit coupling is left out. Where an edge is made of the levels of As or Se, other than s levels, it can change that carrier's mass severalfold, and the other values change with the mass.", "Masses are in electron masses, at the polar phonons' energy from each band edge, and α is the Fröhlich coupling. The model leaves out short-range forces, which can trap a carrier whatever its α.", "Here k is in the reciprocal vectors of the cell that is given.", "The remaining notes are on the crystal's structure and ground state.", "The gap in r²SCAN+rVV10 is typically 20 to 30% too narrow, by our tests."], "values": {"electron_frohlich_coupling": null, "electron_polaron_binding_meV": null, "electron_polaron_mass_m_e": null, "hole_frohlich_coupling": 1.15, "hole_polaron_binding_meV": 46, "hole_polaron_mass_m_e": 1.3, "mean_longitudinal_polar_phonon_meV": 37}, "structure": {"cell": {"a": 12.987, "b": 3.879, "c": 6.803, "beta": 99.13}, "sites": [["Al", "2a", 0, 0, 0], ["Al", "2a", 0.2304, 0, 0.7678], ["Al", "2a", 0.4935, 0, 0.5046], ["As", "2a", 0.4221, 0, 0.8142], ["Se", "2a", 0.1805, 0, 0.0788], ["Se", "2a", 0.6808, 0, 0.5493], ["Se", "2a", 0.9248, 0, 0.3109]], "relaxed_in": "r²SCAN+rVV10", "starting_structure": "a calculated one, made by putting other elements into a structure from the Materials Project or the Crystallography Open Database and relaxing it with the learned potential PET-OMat"}, "ground_state": {"method": "r²SCAN+rVV10", "program": "dft", "energy_above_hull_meV_per_atom": 13, "magnetic_order": "none"}, "notes_on_the_results": {"notes": ["ε∞ is 6.07 and ε₀ is 8.65, and 1/ε∞ − 1/ε₀, as a mean over directions, is 0.0488. The longitudinal polar modes that screen most lie between 9 and 55 meV. One mean stands for them only roughly.", "Electrons, at the zone-boundary point k = (1, 0, 0): the conductivity mass is 0.35, and α uses ⟨√m⟩² = 0.37. Summed over the polar modes, α is 0.58, and with a mean phonon of 38 meV the length √(ħ/2mω) is 16.6 Å. The polaron is bound by 21.9 meV, and its mass is 0.39. With the band's anisotropy, the coupling adds to the polaron's mass, to first order, as α = 0.66 would in a round band. None of these numbers for the electrons counts as a value, since in r²SCAN+rVV10 another valley at the zone-boundary point k = (0.5, 0.5, −0.5), or a flat stretch of the band, lies within 0.05 eV of their edge, and the model leaves that out.", "Holes, at the zone-boundary point k = (1, 0, 0): the conductivity mass is 0.90, and α uses ⟨√m⟩² = 1.6. Summed over the polar modes, α is 1.15, and with a mean phonon of 39 meV the length √(ħ/2mω) is 7.7 Å. The polaron is bound by 45.5 meV, and its mass is 1.3. With the band's anisotropy, the coupling adds to the polaron's mass, to first order, as α = 2.06 would in a round band. By direction and band, the masses run from about 0.33 to 25 or more, so one mass stands for them only roughly.", "Each band within 0.12 eV of an edge is calculated out to 0.4 Å⁻¹ from it, and interpolated smoothly between the calculated directions. The conductivity mass is from the carriers' mean squared speed in those bands, by Boltzmann's weights. Their kT is set to two fifths of the phonons' energy, so that a parabolic band's current would be carried at that energy.", "For the coupling and the range of masses, a band is taken as a parabola in each direction, which understates α and the polaron's mass where it flattens further out. Where it doesn't reach the phonons' energy, the parabola is fitted where it comes nearest to that, and is rough. In the coupling, a split-off band counts by its Boltzmann factor at 300 K, or is left out if it's over 0.04 eV away and flat in some direction. A polaron's mass is the conductivity mass times the factor that Feynman's whole solution gives for the ellipsoid that best fits its band."]}, "run_times": {"this_property": ["r²SCAN+rVV10 finite-difference Γ-point phonons with their ground state (7 atoms, 96 k-points): 69 s on 16 vCPUs (AMD EPYC).", "r²SCAN DFPT permittivity and Born charges with their ground state (7 atoms, 96 k-points, 432-point k-mesh for the density and further k-points of its own for the field's response): 39 s on 16 vCPUs (AMD EPYC).", "r²SCAN+rVV10 single point with band energies, 3 runs (7 atoms, 60 k-points): from 13 s (bands at 8 k-points) to 22 s (bands at 105 k-points) on 4 vCPUs, summing to 49 s.", "r²SCAN+rVV10 single point with band energies (7 atoms, 60 k-points, bands at 169 k-points): 20 s on 4 vCPUs (Intel Xeon).", "Together these used 33 vCPU-minutes."]}}